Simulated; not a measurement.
{"formula": "BaGaSnH", "space_group": "P3m1", "property": "effective masses", "method": {"name": "r²SCAN without spin–orbit coupling or phonons, as the bare bands' conductivity masses, averaged over each edge's carriers at 300 K", "program": "The DFT code and BoltzTraP2 26.3.1", "known_error": "In our tests against HSE06 with spin–orbit coupling, r²SCAN's mean masses were 8% off for the electrons of 12 semiconductors and 13% off for the holes of nine, which were mostly too light."}, "notes": ["A carrier's mass is the harmonic mean over directions.", "The distance to the next band is the least at one k-point, among the states within 0.1 eV of the edge.", "Spin–orbit coupling on its heavy atoms can change the masses markedly.", "Spin–orbit coupling splits a degenerate valence top, and can make the holes' density-of-states mass lighter.", "The remaining notes are on the crystal's structure and ground state.", "With spin–orbit coupling a gap in r²SCAN is usually too narrow, so it needn't be nearer the real one than the gap without."], "values": {"electron_mass_mₑ": 0.052, "electron_masses_by_direction_mₑ": {"in the ab plane": 0.036, "along c": 0.38}, "electron_density_of_states_mass_mₑ": 0.07, "effective_density_of_conduction_states_at_300_K_per_cm3": 4.6e+17, "conduction_bottom_at": "A", "distance_to_the_next_conduction_band_eV": 1.03, "hole_mass_mₑ": 0.19, "hole_masses_by_direction_mₑ": {"in the ab plane": 0.14, "along c": 0.89}, "hole_density_of_states_mass_mₑ": 0.4, "effective_density_of_valence_states_at_300_K_per_cm3": 6.4e+18, "valence_top_at": "A", "distance_to_the_next_valence_band_eV": 0.0}, "structure": {"cell": {"a": 4.561, "c": 5.387}, "sites": [["Ba", "1a", 0, 0, 0], ["Ga", "1b", "1/3", "2/3", 0.4172], ["Sn", "1c", "2/3", "1/3", 0.5419], ["H", "1b", "1/3", "2/3", 0.0985]], "relaxed_in": "r²SCAN", "starting_structure": "a calculated one from the Materials Project"}, "ground_state": {"method": "r²SCAN", "program": "dft", "energy_above_hull_meV_per_atom": 0, "magnetic_order": "none"}, "notes_on_the_results": {"notes": ["Two bands meet at the valence top.", "The remaining notes are on the crystal's structure and ground state.", "At its size, the gap in r²SCAN is typically 20 to 40% too narrow, by our tests, and can be under half the real one."]}, "run_times": {"this_property": ["r²SCAN single point with band energies, 6 runs (4 atoms, 288 k-points): from 10 s (bands at 62 k-points) to 25 s (bands at 221 k-points) on 4 vCPUs (AMD EPYC), summing to 1.8 min.", "BoltzTraP2, band interpolation and Boltzmann transport (4 atoms, 4 bands, 687 irreducible k-points): 33 s on 4 vCPUs (Intel Xeon).", "Together these used 9.3 vCPU-minutes."]}}